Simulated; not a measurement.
{"series": "H beside P on the Si site of Si₀.₇₅Ge₀.₂₅ in a stack of SiO₂ on strained Si₀.₇₅Ge₀.₂₅(001), by its depth at interface 1, strained Si₀.₇₅Ge₀.₂₅(001) under SiO₂", "what_changes": "its depth, and with it the local bonds and strain, which differ from site to site", "about": "These values are gathered from the members' own records, and the series may have further members that aren't given here. A pair of members is compared in the methods that have both. The methods disagree on it if two put it in opposite orders, each by more than any stated margin, and it's otherwise too close to tell if one is within that margin. Signs are counted likewise. A percentage is null where the mean size is within the margin. Agreement between methods doesn't show that they're right.", "quantities": [{"quantity": "the binding energy against the free atoms or radicals, in eV, with the Fermi level at mid-gap in Si₀.₇₅Ge₀.₂₅", "methods_and_checks": ["Plane-wave PAW DFT, with waves that fade out about a cutoff of 510 eV and end at 561, the one k-point (¼, ¼, ¼) and 0.01 eV of Gaussian smearing. The meta-GGA r²SCAN and the screened hybrid HSE06 each relaxed all the atoms, at a fixed lattice. The learned potential PET-MAD proposed the forms. Each defect is in its lowest held charge, and a group such as OH is whole unless a note says otherwise. A layer's band edges are calculated apart, in the same functional on a k-mesh, and lined up by the potential at its inner atoms. They are the bulk material's, and lack a thin layer's confinement, though a monolayer's are those of the lone sheet. A crystal's have r²SCAN's shift from spin–orbit coupling, which nothing else has, and a glass's lie in the tails of its bands. Against 10 measured activation energies of H₂'s reaction with dangling bonds and of the H's loss, with zero-point terms, HSE06 was 0.35 eV off on average (16% of their size). That missed our marks, but beat predicting no change between like cases. The others' mean misses were: HISS 0.36 eV (17%), r²SCAN 0.39 eV (18%). At the Si and Ge of a channel, its barriers counted from H₂ in the gas were on average 0.33 eV too low (21%), and its energies to free an H atom 0.48 eV too high (18%). Some of the measured barriers count from H₂ dissolved in the oxide, which could move that first error by 0.1 eV (6%) either way. Those are all in Si, SiGe, SiC or SiO₂, and no other material's, passivant's or step's energy was checked. r²SCAN's anharmonic X–H stretches were on average 2.6% from 12 measured ones, some of them on free surfaces. That failed our check, as it did no better between like cases than predicting no change. Against 10 measured levels of dangling bonds at Si and SiC under SiO₂, HSE06 was 0.58 eV off on average (28% of the gap). That failed our check, as it did no better between like cases than predicting no change. On Si its +1/0 levels were on average 0.31 eV too low (28%), and its 0/−1 levels 0.13 eV too high (12%). On SiC those of a C adatom over a second-layer C, which may not be the measured centre, were 2.01 eV too high (62%). Against 46 measured levels of main-group defects in bulk crystals, placed in the middle of such stacks' channels, HSE06 gave a value for 43, and was 0.13 eV off on average (7% of the gap). That missed our marks, but beat predicting no change between like cases. Against 24 measured levels of transition metals placed likewise, HSE06 was 0.18 eV off on average (13% of the gap). That passed our check. Against 9 measured levels in insulators, which are less surely assigned, HSE06 gave a value for 7, and was 0.54 eV off on average (8% of the insulator's calculated gap), mostly too low. That missed our marks, but beat predicting no change between like cases. Against 36 measured valence offsets at insulators, HSE06 was 0.73 eV off on average (36% of their size), mostly too low. That missed our marks, but beat predicting no change between like cases. HSE06's isotropic hyperfine couplings were a median of 22% from 9 measured ones. That missed our marks, but beat predicting no change between like cases. On SiO₂ on strained Si₀.₇₅Ge₀.₂₅(001): The disorder of so small a cell leaves a built-in field of about 0.5 V/nm in the film, in HSE06, which shifts its levels with depth. The alloy's order has two planes of pure Si and two of half Ge in turn, which a trend with depth will follow. The three planes beside interface 2 have no Ge."], "members": [{"member": "at a depth of 1.1 Å (Si104, which was bonded to two O and two Si)", "note": "At mid-gap HSE06 has the charge +1 when bare, and 0 with the passivant. In HSE06's charge +2 and 0 the passivant isn't bonded to P209, as it is in the rest. A level between the two sorts moves the passivant, which may have a barrier. Bare: In HSE06 these atoms have left their sites in the clean stack, by up to 2.1 Å: in charge 0 and −1, P209 and Si96. The energies and levels of such a charge include that rearrangement. With the passivant: In HSE06 these atoms have left their sites in the clean stack, by up to 2.3 Å: in charge 0, P209. The energies and levels of such a charge include that rearrangement.", "HSE06": 2.42, "HISS": 2.33, "r²SCAN": 2.56}, {"member": "at a depth of 3.5 Å (Si88, which was bonded to three Si and one Ge)", "note": "At mid-gap HSE06 has the charge +1 when bare, and 0 with the passivant. In HSE06's charge +2 and 0 the passivant isn't bonded to P209, as it is in the rest. A level between the two sorts moves the passivant, which may have a barrier. With the passivant: In charge 0 the atoms ended in different forms in HSE06 and r²SCAN, so part of their difference is one of structure.", "HSE06": 1.34, "HISS": 1.34, "r²SCAN": 1.49}, {"member": "at a depth of 7.7 Å (Si64, which was bonded to three Si and one Ge)", "note": "At mid-gap HSE06 has the charge +1 when bare, and 0 with the passivant. In HSE06's charge +2 and 0 the passivant isn't bonded to P209, as it is in the rest. A level between the two sorts moves the passivant, which may have a barrier.", "HSE06": 1.27, "HISS": 1.09, "r²SCAN": 1.39}], "agreement": {"margin": 0.05, "all methods": {"on_each_member's_sign": {"agree": 3, "disagree": 0}, "on_each_pair's_order": {"agree": 3, "disagree": 0}}, "HISS against HSE06": {"on_each_member's_sign": {"agree": 3, "disagree": 0}, "on_each_pair's_order": {"agree": 3, "disagree": 0}, "mean_difference": -0.09, "mean_absolute_difference_as_percent_of_the_mean_size": 5.4, "mean_absolute_difference_in_changes_between_members_as_percent_of_their_mean_size": 15.7}, "r²SCAN against HSE06": {"on_each_member's_sign": {"agree": 3, "disagree": 0}, "on_each_pair's_order": {"agree": 3, "disagree": 0}, "mean_difference": 0.137, "mean_absolute_difference_as_percent_of_the_mean_size": 8.2, "mean_absolute_difference_in_changes_between_members_as_percent_of_their_mean_size": 2.6}}}, {"quantity": "the energy that passivation takes up, in eV, with atoms exchanged with their elements and the Fermi level at mid-gap in Si₀.₇₅Ge₀.₂₅", "methods_and_checks": ["Plane-wave PAW DFT, with waves that fade out about a cutoff of 510 eV and end at 561, the one k-point (¼, ¼, ¼) and 0.01 eV of Gaussian smearing. The meta-GGA r²SCAN and the screened hybrid HSE06 each relaxed all the atoms, at a fixed lattice. The learned potential PET-MAD proposed the forms. Each defect is in its lowest held charge, and a group such as OH is whole unless a note says otherwise. A layer's band edges are calculated apart, in the same functional on a k-mesh, and lined up by the potential at its inner atoms. They are the bulk material's, and lack a thin layer's confinement, though a monolayer's are those of the lone sheet. A crystal's have r²SCAN's shift from spin–orbit coupling, which nothing else has, and a glass's lie in the tails of its bands. Against 10 measured activation energies of H₂'s reaction with dangling bonds and of the H's loss, with zero-point terms, HSE06 was 0.35 eV off on average (16% of their size). That missed our marks, but beat predicting no change between like cases. The others' mean misses were: HISS 0.36 eV (17%), r²SCAN 0.39 eV (18%). At the Si and Ge of a channel, its barriers counted from H₂ in the gas were on average 0.33 eV too low (21%), and its energies to free an H atom 0.48 eV too high (18%). Some of the measured barriers count from H₂ dissolved in the oxide, which could move that first error by 0.1 eV (6%) either way. Those are all in Si, SiGe, SiC or SiO₂, and no other material's, passivant's or step's energy was checked. r²SCAN's anharmonic X–H stretches were on average 2.6% from 12 measured ones, some of them on free surfaces. That failed our check, as it did no better between like cases than predicting no change. Against 10 measured levels of dangling bonds at Si and SiC under SiO₂, HSE06 was 0.58 eV off on average (28% of the gap). That failed our check, as it did no better between like cases than predicting no change. On Si its +1/0 levels were on average 0.31 eV too low (28%), and its 0/−1 levels 0.13 eV too high (12%). On SiC those of a C adatom over a second-layer C, which may not be the measured centre, were 2.01 eV too high (62%). Against 46 measured levels of main-group defects in bulk crystals, placed in the middle of such stacks' channels, HSE06 gave a value for 43, and was 0.13 eV off on average (7% of the gap). That missed our marks, but beat predicting no change between like cases. Against 24 measured levels of transition metals placed likewise, HSE06 was 0.18 eV off on average (13% of the gap). That passed our check. Against 9 measured levels in insulators, which are less surely assigned, HSE06 gave a value for 7, and was 0.54 eV off on average (8% of the insulator's calculated gap), mostly too low. That missed our marks, but beat predicting no change between like cases. Against 36 measured valence offsets at insulators, HSE06 was 0.73 eV off on average (36% of their size), mostly too low. That missed our marks, but beat predicting no change between like cases. HSE06's isotropic hyperfine couplings were a median of 22% from 9 measured ones. That missed our marks, but beat predicting no change between like cases. On SiO₂ on strained Si₀.₇₅Ge₀.₂₅(001): The disorder of so small a cell leaves a built-in field of about 0.5 V/nm in the film, in HSE06, which shifts its levels with depth. The alloy's order has two planes of pure Si and two of half Ge in turn, which a trend with depth will follow. The three planes beside interface 2 have no Ge."], "members": [{"member": "at a depth of 1.1 Å (Si104, which was bonded to two O and two Si)", "note": "At mid-gap HSE06 has the charge +1 when bare, and 0 with the passivant. In HSE06's charge +2 and 0 the passivant isn't bonded to P209, as it is in the rest. A level between the two sorts moves the passivant, which may have a barrier. Bare: In HSE06 these atoms have left their sites in the clean stack, by up to 2.1 Å: in charge 0 and −1, P209 and Si96. The energies and levels of such a charge include that rearrangement. With the passivant: In HSE06 these atoms have left their sites in the clean stack, by up to 2.3 Å: in charge 0, P209. The energies and levels of such a charge include that rearrangement.", "HSE06": -0.15, "HISS": -0.06, "r²SCAN": -0.22}, {"member": "at a depth of 3.5 Å (Si88, which was bonded to three Si and one Ge)", "note": "At mid-gap HSE06 has the charge +1 when bare, and 0 with the passivant. In HSE06's charge +2 and 0 the passivant isn't bonded to P209, as it is in the rest. A level between the two sorts moves the passivant, which may have a barrier. With the passivant: In charge 0 the atoms ended in different forms in HSE06 and r²SCAN, so part of their difference is one of structure.", "HSE06": 0.92, "HISS": 0.92, "r²SCAN": 0.84}, {"member": "at a depth of 7.7 Å (Si64, which was bonded to three Si and one Ge)", "note": "At mid-gap HSE06 has the charge +1 when bare, and 0 with the passivant. In HSE06's charge +2 and 0 the passivant isn't bonded to P209, as it is in the rest. A level between the two sorts moves the passivant, which may have a barrier.", "HSE06": 1.0, "HISS": 1.17, "r²SCAN": 0.94}], "agreement": {"margin": 0.05, "all methods": {"on_each_member's_sign": {"agree": 3, "disagree": 0}, "on_each_pair's_order": {"agree": 3, "disagree": 0}}, "HISS against HSE06": {"on_each_member's_sign": {"agree": 3, "disagree": 0}, "on_each_pair's_order": {"agree": 3, "disagree": 0}, "mean_difference": 0.0867, "mean_absolute_difference_as_percent_of_the_mean_size": 12.6, "mean_absolute_difference_in_changes_between_members_as_percent_of_their_mean_size": 14.8}, "r²SCAN against HSE06": {"on_each_member's_sign": {"agree": 3, "disagree": 0}, "on_each_pair's_order": {"agree": 3, "disagree": 0}, "mean_difference": -0.07, "mean_absolute_difference_as_percent_of_the_mean_size": 10.1, "mean_absolute_difference_in_changes_between_members_as_percent_of_their_mean_size": 1.7}}}, {"quantity": "the level +2/+1 with the passivant, in eV over the valence edge of Si₀.₇₅Ge₀.₂₅", "methods_and_checks": ["Plane-wave PAW DFT, with waves that fade out about a cutoff of 510 eV and end at 561, the one k-point (¼, ¼, ¼) and 0.01 eV of Gaussian smearing. The meta-GGA r²SCAN and the screened hybrid HSE06 each relaxed all the atoms, at a fixed lattice. The learned potential PET-MAD proposed the forms. Each defect is in its lowest held charge, and a group such as OH is whole unless a note says otherwise. A layer's band edges are calculated apart, in the same functional on a k-mesh, and lined up by the potential at its inner atoms. They are the bulk material's, and lack a thin layer's confinement, though a monolayer's are those of the lone sheet. A crystal's have r²SCAN's shift from spin–orbit coupling, which nothing else has, and a glass's lie in the tails of its bands. Against 10 measured activation energies of H₂'s reaction with dangling bonds and of the H's loss, with zero-point terms, HSE06 was 0.35 eV off on average (16% of their size). That missed our marks, but beat predicting no change between like cases. The others' mean misses were: HISS 0.36 eV (17%), r²SCAN 0.39 eV (18%). At the Si and Ge of a channel, its barriers counted from H₂ in the gas were on average 0.33 eV too low (21%), and its energies to free an H atom 0.48 eV too high (18%). Some of the measured barriers count from H₂ dissolved in the oxide, which could move that first error by 0.1 eV (6%) either way. Those are all in Si, SiGe, SiC or SiO₂, and no other material's, passivant's or step's energy was checked. r²SCAN's anharmonic X–H stretches were on average 2.6% from 12 measured ones, some of them on free surfaces. That failed our check, as it did no better between like cases than predicting no change. Against 10 measured levels of dangling bonds at Si and SiC under SiO₂, HSE06 was 0.58 eV off on average (28% of the gap). That failed our check, as it did no better between like cases than predicting no change. On Si its +1/0 levels were on average 0.31 eV too low (28%), and its 0/−1 levels 0.13 eV too high (12%). On SiC those of a C adatom over a second-layer C, which may not be the measured centre, were 2.01 eV too high (62%). Against 46 measured levels of main-group defects in bulk crystals, placed in the middle of such stacks' channels, HSE06 gave a value for 43, and was 0.13 eV off on average (7% of the gap). That missed our marks, but beat predicting no change between like cases. Against 24 measured levels of transition metals placed likewise, HSE06 was 0.18 eV off on average (13% of the gap). That passed our check. Against 9 measured levels in insulators, which are less surely assigned, HSE06 gave a value for 7, and was 0.54 eV off on average (8% of the insulator's calculated gap), mostly too low. That missed our marks, but beat predicting no change between like cases. Against 36 measured valence offsets at insulators, HSE06 was 0.73 eV off on average (36% of their size), mostly too low. That missed our marks, but beat predicting no change between like cases. HSE06's isotropic hyperfine couplings were a median of 22% from 9 measured ones. That missed our marks, but beat predicting no change between like cases. On SiO₂ on strained Si₀.₇₅Ge₀.₂₅(001): The disorder of so small a cell leaves a built-in field of about 0.5 V/nm in the film, in HSE06, which shifts its levels with depth. The alloy's order has two planes of pure Si and two of half Ge in turn, which a trend with depth will follow. The three planes beside interface 2 have no Ge."], "members": [{"member": "at a depth of 1.1 Å (Si104, which was bonded to two O and two Si)", "note": "In HSE06 these two charges are never the lowest together. In HSE06's charge +2 and 0 the passivant isn't bonded to P209, as it is in the rest. A level between the two sorts moves the passivant, which may have a barrier. Bare: In HSE06 these atoms have left their sites in the clean stack, by up to 2.1 Å: in charge 0 and −1, P209 and Si96. The energies and levels of such a charge include that rearrangement. With the passivant: In HSE06 these atoms have left their sites in the clean stack, by up to 2.3 Å: in charge 0, P209. The energies and levels of such a charge include that rearrangement.", "HSE06": 0.21, "HISS": 0.31, "TASK": 0.19, "r²SCAN": 0.01}, {"member": "at a depth of 3.5 Å (Si88, which was bonded to three Si and one Ge)", "note": "In HSE06 these two charges are never the lowest together. In HSE06's charge +2 and 0 the passivant isn't bonded to P209, as it is in the rest. A level between the two sorts moves the passivant, which may have a barrier. With the passivant: In charge 0 the atoms ended in different forms in HSE06 and r²SCAN, so part of their difference is one of structure.", "HSE06": 0.24, "HISS": 0.32, "TASK": 0.06, "r²SCAN": 0.0}, {"member": "at a depth of 7.7 Å (Si64, which was bonded to three Si and one Ge)", "note": "In HSE06 these two charges are never the lowest together. In HSE06's charge +2 and 0 the passivant isn't bonded to P209, as it is in the rest. A level between the two sorts moves the passivant, which may have a barrier.", "HSE06": 0.18, "HISS": 0.34, "TASK": -0.08, "r²SCAN": -0.08}], "agreement": {"margin": 0.05, "HISS against HSE06": {"on_each_member's_sign": {"agree": 3, "disagree": 0}, "on_each_pair's_order": {"agree": 0, "disagree": 0, "too_close_to_tell": 3}, "mean_difference": 0.113, "mean_absolute_difference_as_percent_of_the_mean_size": 54.0, "mean_absolute_difference_in_changes_between_members_as_percent_of_their_mean_size": null}, "TASK against HSE06": {"on_each_member's_sign": {"agree": 2, "disagree": 1}, "on_each_pair's_order": {"agree": 1, "disagree": 0, "too_close_to_tell": 2}, "mean_difference": -0.153, "mean_absolute_difference_as_percent_of_the_mean_size": 73.0, "mean_absolute_difference_in_changes_between_members_as_percent_of_their_mean_size": null}, "r²SCAN against HSE06": {"on_each_member's_sign": {"agree": 0, "disagree": 1, "too_close_to_tell": 2}, "on_each_pair's_order": {"agree": 1, "disagree": 0, "too_close_to_tell": 2}, "mean_difference": -0.233, "mean_absolute_difference_as_percent_of_the_mean_size": 111.1, "mean_absolute_difference_in_changes_between_members_as_percent_of_their_mean_size": null}}}, {"quantity": "the level +2/0 with the passivant, in eV over the valence edge of Si₀.₇₅Ge₀.₂₅", "methods_and_checks": ["Plane-wave PAW DFT, with waves that fade out about a cutoff of 510 eV and end at 561, the one k-point (¼, ¼, ¼) and 0.01 eV of Gaussian smearing. The meta-GGA r²SCAN and the screened hybrid HSE06 each relaxed all the atoms, at a fixed lattice. The learned potential PET-MAD proposed the forms. Each defect is in its lowest held charge, and a group such as OH is whole unless a note says otherwise. A layer's band edges are calculated apart, in the same functional on a k-mesh, and lined up by the potential at its inner atoms. They are the bulk material's, and lack a thin layer's confinement, though a monolayer's are those of the lone sheet. A crystal's have r²SCAN's shift from spin–orbit coupling, which nothing else has, and a glass's lie in the tails of its bands. Against 10 measured activation energies of H₂'s reaction with dangling bonds and of the H's loss, with zero-point terms, HSE06 was 0.35 eV off on average (16% of their size). That missed our marks, but beat predicting no change between like cases. The others' mean misses were: HISS 0.36 eV (17%), r²SCAN 0.39 eV (18%). At the Si and Ge of a channel, its barriers counted from H₂ in the gas were on average 0.33 eV too low (21%), and its energies to free an H atom 0.48 eV too high (18%). Some of the measured barriers count from H₂ dissolved in the oxide, which could move that first error by 0.1 eV (6%) either way. Those are all in Si, SiGe, SiC or SiO₂, and no other material's, passivant's or step's energy was checked. r²SCAN's anharmonic X–H stretches were on average 2.6% from 12 measured ones, some of them on free surfaces. That failed our check, as it did no better between like cases than predicting no change. Against 10 measured levels of dangling bonds at Si and SiC under SiO₂, HSE06 was 0.58 eV off on average (28% of the gap). That failed our check, as it did no better between like cases than predicting no change. On Si its +1/0 levels were on average 0.31 eV too low (28%), and its 0/−1 levels 0.13 eV too high (12%). On SiC those of a C adatom over a second-layer C, which may not be the measured centre, were 2.01 eV too high (62%). Against 46 measured levels of main-group defects in bulk crystals, placed in the middle of such stacks' channels, HSE06 gave a value for 43, and was 0.13 eV off on average (7% of the gap). That missed our marks, but beat predicting no change between like cases. Against 24 measured levels of transition metals placed likewise, HSE06 was 0.18 eV off on average (13% of the gap). That passed our check. Against 9 measured levels in insulators, which are less surely assigned, HSE06 gave a value for 7, and was 0.54 eV off on average (8% of the insulator's calculated gap), mostly too low. That missed our marks, but beat predicting no change between like cases. Against 36 measured valence offsets at insulators, HSE06 was 0.73 eV off on average (36% of their size), mostly too low. That missed our marks, but beat predicting no change between like cases. HSE06's isotropic hyperfine couplings were a median of 22% from 9 measured ones. That missed our marks, but beat predicting no change between like cases. On SiO₂ on strained Si₀.₇₅Ge₀.₂₅(001): The disorder of so small a cell leaves a built-in field of about 0.5 V/nm in the film, in HSE06, which shifts its levels with depth. The alloy's order has two planes of pure Si and two of half Ge in turn, which a trend with depth will follow. The three planes beside interface 2 have no Ge."], "members": [{"member": "at a depth of 1.1 Å (Si104, which was bonded to two O and two Si)", "note": "In HSE06's charge +2 and 0 the passivant isn't bonded to P209, as it is in the rest. A level between the two sorts moves the passivant, which may have a barrier. Bare: In HSE06 these atoms have left their sites in the clean stack, by up to 2.1 Å: in charge 0 and −1, P209 and Si96. The energies and levels of such a charge include that rearrangement. With the passivant: In HSE06 these atoms have left their sites in the clean stack, by up to 2.3 Å: in charge 0, P209. The energies and levels of such a charge include that rearrangement.", "HSE06": -0.29, "HISS": -0.13, "TASK": -0.61, "r²SCAN": -0.49}, {"member": "at a depth of 3.5 Å (Si88, which was bonded to three Si and one Ge)", "note": "In HSE06's charge +2 and 0 the passivant isn't bonded to P209, as it is in the rest. A level between the two sorts moves the passivant, which may have a barrier. With the passivant: In charge 0 the atoms ended in different forms in HSE06 and r²SCAN, so part of their difference is one of structure.", "HSE06": 0.09, "HISS": 0.2, "TASK": -0.1, "r²SCAN": -0.11}, {"member": "at a depth of 7.7 Å (Si64, which was bonded to three Si and one Ge)", "note": "In HSE06's charge +2 and 0 the passivant isn't bonded to P209, as it is in the rest. A level between the two sorts moves the passivant, which may have a barrier.", "HSE06": 0.0, "HISS": 0.2, "TASK": -0.2, "r²SCAN": -0.19}], "agreement": {"margin": 0.05, "HISS against HSE06": {"on_each_member's_sign": {"agree": 2, "disagree": 0, "too_close_to_tell": 1}, "on_each_pair's_order": {"agree": 2, "disagree": 0, "too_close_to_tell": 1}, "mean_difference": 0.157, "mean_absolute_difference_as_percent_of_the_mean_size": 123.7, "mean_absolute_difference_in_changes_between_members_as_percent_of_their_mean_size": 23.7}, "TASK against HSE06": {"on_each_member's_sign": {"agree": 1, "disagree": 1, "too_close_to_tell": 1}, "on_each_pair's_order": {"agree": 3, "disagree": 0}, "mean_difference": -0.237, "mean_absolute_difference_as_percent_of_the_mean_size": 186.8, "mean_absolute_difference_in_changes_between_members_as_percent_of_their_mean_size": 34.2}, "r²SCAN against HSE06": {"on_each_member's_sign": {"agree": 1, "disagree": 1, "too_close_to_tell": 1}, "on_each_pair's_order": {"agree": 3, "disagree": 0}, "mean_difference": -0.197, "mean_absolute_difference_as_percent_of_the_mean_size": 155.3, "mean_absolute_difference_in_changes_between_members_as_percent_of_their_mean_size": 2.6}}}, {"quantity": "the level +1/0 with the passivant, in eV over the valence edge of Si₀.₇₅Ge₀.₂₅", "methods_and_checks": ["Plane-wave PAW DFT, with waves that fade out about a cutoff of 510 eV and end at 561, the one k-point (¼, ¼, ¼) and 0.01 eV of Gaussian smearing. The meta-GGA r²SCAN and the screened hybrid HSE06 each relaxed all the atoms, at a fixed lattice. The learned potential PET-MAD proposed the forms. Each defect is in its lowest held charge, and a group such as OH is whole unless a note says otherwise. A layer's band edges are calculated apart, in the same functional on a k-mesh, and lined up by the potential at its inner atoms. They are the bulk material's, and lack a thin layer's confinement, though a monolayer's are those of the lone sheet. A crystal's have r²SCAN's shift from spin–orbit coupling, which nothing else has, and a glass's lie in the tails of its bands. Against 10 measured activation energies of H₂'s reaction with dangling bonds and of the H's loss, with zero-point terms, HSE06 was 0.35 eV off on average (16% of their size). That missed our marks, but beat predicting no change between like cases. The others' mean misses were: HISS 0.36 eV (17%), r²SCAN 0.39 eV (18%). At the Si and Ge of a channel, its barriers counted from H₂ in the gas were on average 0.33 eV too low (21%), and its energies to free an H atom 0.48 eV too high (18%). Some of the measured barriers count from H₂ dissolved in the oxide, which could move that first error by 0.1 eV (6%) either way. Those are all in Si, SiGe, SiC or SiO₂, and no other material's, passivant's or step's energy was checked. r²SCAN's anharmonic X–H stretches were on average 2.6% from 12 measured ones, some of them on free surfaces. That failed our check, as it did no better between like cases than predicting no change. Against 10 measured levels of dangling bonds at Si and SiC under SiO₂, HSE06 was 0.58 eV off on average (28% of the gap). That failed our check, as it did no better between like cases than predicting no change. On Si its +1/0 levels were on average 0.31 eV too low (28%), and its 0/−1 levels 0.13 eV too high (12%). On SiC those of a C adatom over a second-layer C, which may not be the measured centre, were 2.01 eV too high (62%). Against 46 measured levels of main-group defects in bulk crystals, placed in the middle of such stacks' channels, HSE06 gave a value for 43, and was 0.13 eV off on average (7% of the gap). That missed our marks, but beat predicting no change between like cases. Against 24 measured levels of transition metals placed likewise, HSE06 was 0.18 eV off on average (13% of the gap). That passed our check. Against 9 measured levels in insulators, which are less surely assigned, HSE06 gave a value for 7, and was 0.54 eV off on average (8% of the insulator's calculated gap), mostly too low. That missed our marks, but beat predicting no change between like cases. Against 36 measured valence offsets at insulators, HSE06 was 0.73 eV off on average (36% of their size), mostly too low. That missed our marks, but beat predicting no change between like cases. HSE06's isotropic hyperfine couplings were a median of 22% from 9 measured ones. That missed our marks, but beat predicting no change between like cases. On SiO₂ on strained Si₀.₇₅Ge₀.₂₅(001): The disorder of so small a cell leaves a built-in field of about 0.5 V/nm in the film, in HSE06, which shifts its levels with depth. The alloy's order has two planes of pure Si and two of half Ge in turn, which a trend with depth will follow. The three planes beside interface 2 have no Ge."], "members": [{"member": "at a depth of 1.1 Å (Si104, which was bonded to two O and two Si)", "note": "In HSE06 these two charges are never the lowest together. In HSE06's charge +2 and 0 the passivant isn't bonded to P209, as it is in the rest. A level between the two sorts moves the passivant, which may have a barrier. Bare: In HSE06 these atoms have left their sites in the clean stack, by up to 2.1 Å: in charge 0 and −1, P209 and Si96. The energies and levels of such a charge include that rearrangement. With the passivant: In HSE06 these atoms have left their sites in the clean stack, by up to 2.3 Å: in charge 0, P209. The energies and levels of such a charge include that rearrangement.", "HSE06": -0.79, "HISS": -0.56, "TASK": -1.42, "r²SCAN": -1.0}, {"member": "at a depth of 3.5 Å (Si88, which was bonded to three Si and one Ge)", "note": "In HSE06 these two charges are never the lowest together. In HSE06's charge +2 and 0 the passivant isn't bonded to P209, as it is in the rest. A level between the two sorts moves the passivant, which may have a barrier. With the passivant: In charge 0 the atoms ended in different forms in HSE06 and r²SCAN, so part of their difference is one of structure.", "HSE06": -0.06, "HISS": 0.07, "TASK": -0.27, "r²SCAN": -0.21}, {"member": "at a depth of 7.7 Å (Si64, which was bonded to three Si and one Ge)", "note": "In HSE06 these two charges are never the lowest together. In HSE06's charge +2 and 0 the passivant isn't bonded to P209, as it is in the rest. A level between the two sorts moves the passivant, which may have a barrier.", "HSE06": -0.18, "HISS": 0.07, "TASK": -0.32, "r²SCAN": -0.3}], "agreement": {"margin": 0.05, "HISS against HSE06": {"on_each_member's_sign": {"agree": 1, "disagree": 2}, "on_each_pair's_order": {"agree": 2, "disagree": 0, "too_close_to_tell": 1}, "mean_difference": 0.203, "mean_absolute_difference_as_percent_of_the_mean_size": 59.2, "mean_absolute_difference_in_changes_between_members_as_percent_of_their_mean_size": 16.4}, "TASK against HSE06": {"on_each_member's_sign": {"agree": 3, "disagree": 0}, "on_each_pair's_order": {"agree": 2, "disagree": 0, "too_close_to_tell": 1}, "mean_difference": -0.327, "mean_absolute_difference_as_percent_of_the_mean_size": 95.1, "mean_absolute_difference_in_changes_between_members_as_percent_of_their_mean_size": 67.1}, "r²SCAN against HSE06": {"on_each_member's_sign": {"agree": 3, "disagree": 0}, "on_each_pair's_order": {"agree": 3, "disagree": 0}, "mean_difference": -0.16, "mean_absolute_difference_as_percent_of_the_mean_size": 46.6, "mean_absolute_difference_in_changes_between_members_as_percent_of_their_mean_size": 12.3}}}]}